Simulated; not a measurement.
{"formula": "CrSb(PO4)2", "space_group": "P2_1/m", "property": "surface energy and band edges", "of": {"face": "(0 0 1)", "termination": "O, with P at 1.46 Å beneath it as cut"}, "method": {"name": "r²SCAN+U (U = 1 eV on Cr) on a slab, with HSE06 for the band edges that are marked so", "program": "dft", "known_error": "Magnets with a gap are untested, and on ten faces of other crystals ionisation energies were on average 0.8 eV too low in r²SCAN and 0.4 eV off in HSE06, and up to 1.7 and 1.1 too low. No slab in those tests had a U."}, "notes": ["The slab was started in the crystal's magnetic order, and no other was tried at the face.", "The band edges are the crystal's own, and leave out the face's states in the gap.", "The moments are sizes, for each element's outermost atoms, however deep those lie. Each is within a sphere whose radius is about 0.4 of its atom's shortest bond, so a change in that bond at the face changes the value by that alone.", "The cut isn't flat, but goes round some atoms.", "The cut breaks 7.1 Sb–O (2.39 Å) bonds per nm², for the two new faces together.", "With a U, the d or f electrons at a face may have several states, and no other was sought.", "The slab is bare and stoichiometric. A learned potential (PET-OMat) chose its cut and starting positions, from which r²SCAN+U relaxed it, with its middle held. A reconstruction may have been missed.", "The values leave out spin–orbit coupling.", "The remaining notes are on the crystal's structure and ground state.", "In our tests on oxides, the gap in r²SCAN with a U missed measured ones by 0.5 eV on average, and was about as often too wide as too narrow.", "r²SCAN+U can choose the wrong magnetic order, or give one to a crystal that really has none."], "values": {"surface_energy_J_per_m2": 0.39, "ionisation_energy_eV": 9.87, "electron_affinity_eV": 6.98, "ionisation_energy_hse06_eV": 10.61, "electron_affinity_hse06_eV": 6.52, "gap_at_face_eV": 2.28, "filled_surface_states_above_valence_top_eV": 0.6, "tensile_surface_stress_averaged_over_directions_N_per_m": 0.7, "outer_atoms_move_out_from_slab_middle_A": {"O": 0.01}, "moment_within_spheres_of_topmost_atoms_μB": {"Cr": 2.41}, "their_moment_within_spheres_in_the_crystal_μB": {"Cr": 2.41}}, "structure": {"cell": {"a": 4.828, "b": 5.802, "c": 10.993, "beta": 100.65}, "sites": [["Cr", "2e", 0.0476, 0.25, 0.3037], ["Sb", "2e", 0.4941, 0.25, 0.7704], ["P", "2e", 0.5609, 0.25, 0.126], ["P", "2e", 0.8854, 0.25, 0.5706], ["O", "2e", 0.2082, 0.25, 0.6126], ["O", "2e", 0.2805, 0.25, 0.1702], ["O", "2e", 0.5434, 0.25, 0.9904], ["O", "2e", 0.8181, 0.25, 0.4305], ["O", "4f", 0.2469, 0.5461, 0.8062], ["O", "4f", 0.244, 0.537, 0.3744]], "relaxed_in": "r²SCAN+U (U = 1 eV on Cr)", "starting_structure": "a calculated one from the Materials Project", "slab": {"atoms": 96, "thickness_A": 21.6, "surface_cell": {"a": 5.8, "b": 9.66, "gamma": 90.0}}}, "ground_state": {"method": "r²SCAN+U", "program": "dft", "energy_above_hull_meV_per_atom": 83, "magnetic_order": "antiferromagnetic"}, "run_times": {"this_property": ["The learned potential PET-OMat, first guess at the structure, which DFT may not use (48 atoms): 15 s on 4 vCPUs (AMD EPYC).", "The learned potential PET-OMat, screening and relaxations of candidate slabs, 4 runs: from 3.0 min (at most 96 atoms, 1 face) to 13 min (at most 200 atoms, 8 faces) on 16 vCPUs (Intel Xeon), summing to 24 min.", "r²SCAN+U relaxation in a fixed cell, 6 runs (spin-polarised, cell with vacuum): from 29 s (48 atoms, 6 k-points, 7 steps) to 5.4 min (144 atoms, 4 k-points, 9 steps) on 16 vCPUs, summing to 12 min.", "r²SCAN+U single point, 12 runs (spin-polarised): from 14 s (48 atoms, 36 k-points) to 1.8 min (144 atoms, 6 k-points, cell with vacuum) on 16 vCPUs, summing to 9.1 min.", "r²SCAN+U single point with band energies, 4 runs (spin-polarised): from 10 s (48 atoms, 12 k-points, bands at 1 k-point) to 3.2 min (144 atoms, 8 k-points, bands at 18 k-points, cell with vacuum) on 16 vCPUs, summing to 7.5 min.", "HSE06 single point with band energies (48 atoms, 12 k-points, bands at 2 k-points, spin-polarised): 88 s on 32 vCPUs (Intel Xeon).", "HSE06 single point, 3 runs (spin-polarised, cell with vacuum): from 2.4 min (48 atoms, 6 k-points) to 8.2 min (96 atoms, 6 k-points) on 16 vCPUs (AMD EPYC), summing to 16 min.", "Together these used 19 vCPU-hours.", "These runs were for 3 cuts of its faces together."]}}